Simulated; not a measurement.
{"formula": "ScInIrO6", "space_group": "P-31c", "property": "band gap", "method": {"name": "HSE06, without phonons or spin–orbit coupling", "program": "dft", "known_error": "In our one test on a magnet of a 4d or 5d metal HSE06's gap was about 2 eV wider than the measured one, and in 44 magnetic insulators of 3d metals it missed by 0.7 eV on average."}, "notes": ["Whether the gap is direct is judged in the zone of the magnetic cell, which is twice as large as the crystal's primitive cell and folds its bands.", "Spin–orbit coupling, which is left out, may change this gap.", "The remaining notes are on the crystal's structure and ground state.", "The magnetic orders were compared without spin–orbit coupling, which is strong on Ir, and can change which is lowest.", "r²SCAN can choose the wrong magnetic order, or give one to a crystal that really has none."], "caution": "Some of these results are doubtful; see the notes after them.", "structure": {"cell": {"a": 5.212, "c": 9.074}, "sites": [["Sc", "2c", "1/3", "2/3", 0.25], ["In", "2b", 0, 0, 0], ["Ir", "2d", "2/3", "1/3", 0.25], ["O", "12i", 0.0226, 0.3613, 0.6321]], "relaxed_in": "r²SCAN", "starting_structure": "a calculated one from the Alexandria database"}, "values": {"band_gap_eV": 1.7, "gap_type": "indirect", "least_direct_gap_eV": 1.77, "band_gap_with_spin_orbit_eV": null}, "ground_state": {"method": "r²SCAN", "program": "dft", "energy_above_hull_meV_per_atom": 67, "band_gap_eV": 0.56, "band_gap_with_spin_orbit_eV": 0.49, "magnetic_order": "antiferromagnetic", "kind_of_order_is_decided_in_this_method": false}, "notes_on_the_results": {"notes": ["HSE06 can hold up moments and open a false gap in a compound of a 4d or 5d metal that is really a metal, as many ruthenates and molybdates are.", "HSE06 with spin–orbit coupling isn't set up here for magnets. The change that the coupling makes in r²SCAN would leave a gap of 1.63 eV, but what it does to this partly filled shell there needn't hold in HSE06.", "The remaining notes are on the crystal's structure and ground state.", "The magnetic order is undecided, since the states that were compared may fill their orbitals differently."]}, "run_times": {"this_property": ["HSE06 single point with band energies (36 atoms, 16 k-points, bands at 5 k-points, spin-polarised): 88 s on 16 vCPUs (AMD EPYC)."]}}